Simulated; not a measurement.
{"formula": "Rb2Ag2HfTe4", "space_group": "C222", "property": "effective masses", "method": {"name": "r²SCAN+rVV10 without spin–orbit coupling or phonons, as the bare bands' conductivity masses, averaged over each edge's carriers at 300 K", "program": "The DFT code and BoltzTraP2 26.3.1", "known_error": "In our tests against HSE06 with spin–orbit coupling, r²SCAN's mean masses were 8% off for the electrons of 12 semiconductors and 13% off for the holes of nine, which were mostly too light."}, "notes": ["A carrier's mass is the harmonic mean over directions.", "The distance to the next band is the least at one k-point, among the states within 0.1 eV of the edge.", "Spin–orbit coupling on its heavy atoms can change the masses markedly.", "Coordinates of k are in the reciprocal axes of the conventional cell.", "The remaining notes are on the crystal's structure and ground state.", "r²SCAN+rVV10 puts Cu's and Ag's filled d levels too high, so such a compound's gap is typically 0.6 to 1.1 eV too narrow, and can close."], "structure": {"cell": {"a": 6.461, "b": 14.797, "c": 6.446}, "sites": [["Rb", "4k", 0.25, 0.25, 0.2566], ["Ag", "2a", 0, 0, 0], ["Ag", "2c", 0.5, 0, 0.5], ["Hf", "2b", 0, 0.5, 0], ["Te", "8l", 0.2414, 0.3896, 0.7592]], "relaxed_in": "r²SCAN+rVV10", "starting_structure": "a calculated one, made by putting other elements into a structure from the Materials Project or the Crystallography Open Database and relaxing it with the learned potential PET-OMat"}, "values": {"electron_mass_mₑ": 0.57, "electron_masses_by_direction_mₑ": {"along a": 0.42, "along c": 0.57, "along b": 0.86}, "electron_density_of_states_mass_mₑ": 0.57, "effective_density_of_conduction_states_at_300_K_per_cm3": 1.1e+19, "conduction_bottom_at": "zone-boundary point k = (0, 1, 0)", "distance_to_the_next_conduction_band_eV": 0.54, "hole_mass_mₑ": 0.74, "hole_masses_by_direction_mₑ": {"along b": 0.44, "along c": 1.1, "along a": 1.1}, "hole_density_of_states_mass_mₑ": 0.78, "effective_density_of_valence_states_at_300_K_per_cm3": 1.7e+19, "valence_top_at": "zone-boundary point k = (0, 0, 0.5)", "distance_to_the_next_valence_band_eV": 0.59}, "ground_state": {"method": "r²SCAN+rVV10", "program": "dft", "energy_above_hull_meV_per_atom": 0, "magnetic_order": "none"}, "run_times": {"this_property": ["r²SCAN+rVV10 single point with band energies (9 atoms, 36 k-points, bands at 42 k-points): 13 s on 4 vCPUs (AMD EPYC).", "r²SCAN+rVV10 single point with band energies, 5 runs (9 atoms, 36 k-points): from 17 s (bands at 50 k-points) to 45 s (bands at 256 k-points) on 16 vCPUs, summing to 2.6 min.", "BoltzTraP2, band interpolation and Boltzmann transport (9 atoms, 3 bands, 525 irreducible k-points): 19 s on 4 vCPUs (AMD EPYC).", "Together these used 44 vCPU-minutes."]}}